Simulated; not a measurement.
{"formula": "NaYTiO4", "space_group": "Pbcm", "property": "electric field gradients and quadrupole couplings", "method": {"name": "r²SCAN", "program": "dft", "known_error": "In our tests on 74 crystals, 83 quadrupole couplings of various elements lay typically 10% from the measured ones, and within 25% four times in five, though small ones can be far off."}, "notes": ["The gradients are for atoms at rest. Vzz is the tensor's principal value of largest size. A coupling is the size of eQVzz/h, for the isotope's tabulated quadrupole moment Q (Stone, IAEA, INDC(NDS)-0833, 2021). A site's number counts its element's sites in the structure's order.", "The remaining notes are on the crystal's structure and ground state.", "The gap in r²SCAN is typically 20 to 30% too narrow, by our tests."], "caution": "Some of these results are doubtful; see the notes after them.", "structure": {"cell": {"a": 12.363, "b": 5.375, "c": 5.243}, "sites": [["Na", "4d", 0.0865, 0.0033, 0.25], ["Y", "4d", 0.3937, 0.0248, 0.25], ["Ti", "4d", 0.2366, 0.5089, 0.25], ["O", "4c", 0.2566, 0.25, 0], ["O", "4c", 0.7113, 0.25, 0], ["O", "4d", 0.0969, 0.5482, 0.25], ["O", "4d", 0.4355, 0.4305, 0.25]], "relaxed_in": "r²SCAN", "starting_structure": "a calculated one from the Materials Project"}, "values": {"sites": {"Na": {"Vzz_1e21_V_per_m2": -0.46, "asymmetry": 0.34, "Vzz_axis": "towards a neighbouring O", "isotope": "23Na", "quadrupole_coupling_size_MHz": 1.16, "highest_NQR_line_MHz": 0.589}, "Y": {"Vzz_1e21_V_per_m2": 8.97, "asymmetry": 0.86}, "Ti": {"Vzz_1e21_V_per_m2": -1.3, "asymmetry": 0.83, "isotope": "49Ti", "quadrupole_coupling_size_MHz": 7.74, "highest_NQR_line_MHz": 1.54}, "O1": {"Vzz_1e21_V_per_m2": 2.02, "asymmetry": 0.14, "isotope": "17O", "quadrupole_coupling_size_MHz": 1.25, "highest_NQR_line_MHz": 0.374}, "O2": {"Vzz_1e21_V_per_m2": 1.72, "asymmetry": 0.13, "isotope": "17O", "quadrupole_coupling_size_MHz": 1.06, "highest_NQR_line_MHz": 0.318}, "O3": {"Vzz_1e21_V_per_m2": -1.73, "asymmetry": 0.19, "isotope": "17O", "quadrupole_coupling_size_MHz": 1.07, "highest_NQR_line_MHz": 0.318}, "O4": {"Vzz_1e21_V_per_m2": 2.23, "asymmetry": 0.3, "isotope": "17O", "quadrupole_coupling_size_MHz": 1.38, "highest_NQR_line_MHz": 0.408}}}, "ground_state": {"method": "r²SCAN", "program": "dft", "energy_above_hull_meV_per_atom": 21, "magnetic_order": "none"}, "notes_on_the_results": {"notes": ["Where the asymmetry is near 1, Vzz's sign and axis say little."]}, "run_times": {"this_property": ["r²SCAN single point with electric field gradients (28 atoms, 100 k-points): 9 s on 16 vCPUs (AMD EPYC)."]}}